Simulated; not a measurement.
{"material": "Sb on Ga₂AsSb(110)", "family": "semiconductors under one contact", "design": {"semiconductor": "Ga2AsSb", "face": "(110)", "contact": "Sb"}, "name": "Sb on Ga₂AsSb(110)", "semiconductor": "Ga2AsSb", "semiconductor_face": "(110)", "contact": "Sb", "contact_structure": "arsenic type", "contact_space_group": "R-3m", "spin": "none, so any magnetic order is left out", "terminating_element": null, "segregated_element": null, "method": "Periodic cells of alternating semiconductor and contact, each with two interfaces and its own orientation of the contact, which takes the strain. The learned potential PET-MAD chose each cell's endings and arrangement. Our DFT code then relaxed all but the semiconductor's middle in r²SCAN (PAW, 480 eV). A barrier joins r²SCAN's Fermi level to the bulk's HSE06 band edges through the electrostatic potential in that middle, with spin–orbit coupling in the valence edge. It and the interface energy are means of the cell's two interfaces. The interface energy is against the bulk semiconductor and the strained contact, whose strain energy is the learned potential's, at the chemical potentials given, which are in the middle of any range that is left free, and against the pure element for any added atoms. That with no reservoir has each cell at the potentials that favour it least, of those that the two crystals allow with the difference between the two mixed elements held as given. A relaxation has settled once its forces are under 0.12 eV/Å and the next step promises under 0.03 eV, or once they are under 0.35 eV/Å and two steps have gained under 0.03 eV.", "check_against_measurements": {"summary": "The calculated electron barriers were compared with 84 published values, for cleanly laid metals and a few silicides on 16 semiconductors, and their difference between two semiconductors under one contact was 0.42 eV off (root mean square), or 0.38 eV without two partly finished cases. Diamond, SiC, GaN and ZnO were then set aside, as their barriers had been 0.6 to 1.2 eV off in separate checks of changing the contact, and on the other eleven it was 0.30 eV off, against 0.58 eV for predicting none, with barriers that were 0.16 eV too low on average, and nearly 0.4 eV on ZnS, ZnTe and CdTe. The difference between two contacts on one III–V crystal was worse than predicting none, and so was that between two nitrides or other such compounds on Si or Ge. On Ge, counting a later comparison, six of the seven contacts that were calculated under 0.35 eV measure 0.49 to 0.60. The ordered alloys, InAs, GaSb, AlSb, AlP, BP, BAs, BeTe, CdSe, the polar faces of CdS, compound contacts on any of these but Si and Ge, hole barriers, interface energies and the effect of changing the face are unchecked.", "properties": {"electron barrier": {"bar": "missed, with an error in a change of 0.42 eV, against a bar of 0.40 and 1.50 for predicting no change, once two partly finished cases are counted", "least_change_taken_as_resolved": "0.45 eV"}}, "failed": {"a barrier's change between two contacts on one III–V crystal": "an error in a change of 0.22 eV, against a bar of 0.40 and 0.17 for predicting no change", "a barrier's change between two nitrides or other such compounds on Si or Ge": "an error in a change of 0.36 eV, against a bar of 0.40 and 0.26 for predicting no change"}}, "notes": ["arsenic's chemical potential is against its layers as r²SCAN relaxed them, which lie much further apart than in grey arsenic", "every interface is clean and at 0 K; the search lets the outer 3 to 4 Å of each crystal mix, which for a reactive metal can take up most or all of the contact, as that may be only 11 Å thick", "the search is short and can miss the lowest arrangement, and the barriers have no image lowering or band bending", "the k-mesh is shifted to leave out the zone's centre, so states at a band's very edge aren't sampled; a negative barrier means that the Fermi level lies in the band, and its size is rough", "VASP supplied the band edges' small steps from the k-mesh to the true extrema, and the spin–orbit shift", "the two mixed elements' chemical potentials differ as the energies of formation of GaAs and GaSb do, or as nearly as the contact allows", "Ga₂AsSb is an ordered crystal, which stands for the alloy with equal parts", "a parent compound's calculated gap is 0.2 to 0.4 eV too narrow, so this crystal's is probably narrower than the real alloy's"], "caution": "Some of these results are doubtful; see the notes after them.", "electron_barrier_eV": 0.18, "hole_barrier_eV": 0.24, "hse06_band_gap_eV": 0.41, "interface_energy_J_per_m2": 0.58, "interface_energy_with_no_reservoir_J_per_m2": 0.58, "values_are": "means over the cells", "cells_without_a_result": 0, "barrier_standard_error_eV": 0.08, "barrier_standard_error_is": "from these cells' scatter", "chemical_potentials_against_the_elements_eV": {"Ga": -0.4, "As": -0.44, "Sb": 0.0}, "cells": [{"contact_face": "(11-23)", "contact_strains_percent": [5.0, -6.1], "area_angstrom2": 98.6, "formula": "As24Ga52Sb71", "electron_barrier_eV": 0.4, "hole_barrier_eV": 0.01, "interface_energy_J_per_m2": 0.6, "k_mesh": [4, 2, 1], "largest_force_eV_per_angstrom": 0.069, "relaxation_settled": true, "thickest_mixed_layer_angstrom": 0.0, "contact_atoms": 41, "contact_atoms_over_3.6_angstrom_from_the_semiconductors": 31, "structure_from_the_learned_potential": {"lattice_angstrom": [[-4.176, 5.905, 0.0], [-12.527, -5.905, 0.0], [-3.88, -4.669, 41.985]], "species": ["Sb", "Sb", "Sb", "Sb", "Sb", "Sb", "Sb", "Sb", "Sb", "Sb", "Sb", "Sb", "Sb", "Sb", "Sb", "Sb", "Ga", "Ga", "Ga", "Ga", "As", "Ga", "As", "Ga", "Ga", "As", "As", "Ga", "Ga", "Ga", "Ga", "Ga", "Sb", "Sb", "Sb", "Sb", "As", "Ga", "As", "Ga", "As", "Ga", "As", "Ga", "Ga", "Sb", "Ga", "Sb", "Ga", "Sb", "Ga", "Sb", "As", "Ga", "As", "Ga", "As", "Ga", "As", "Ga", "Ga", "Sb", "Ga", "Sb", "Ga", "Sb", "Ga", "Sb", "As", "Ga", "As", "Ga", "As", "Ga", "As", "Ga", "Ga", "Sb", "Ga", "Sb", "Ga", "Sb", "Ga", "Sb", "As", "As", "As", "As", "Ga", "Ga", "Ga", "Ga", "Ga", "Ga", "Ga", "Ga", "Sb", "Sb", "Sb", "Sb", "As", "As", "As", "As", "Ga", "Ga", "Ga", "Ga", "Ga", "Ga", "Ga", "Ga", "Sb", "Sb", "Sb", "Sb", "Sb", "Sb", "Sb", "Sb", "Sb", "Sb", "Sb", "Sb", "Sb", "Sb", "Sb", "Sb", "Sb", "Sb", "Sb", "Sb", "Sb", "Sb", "Sb", "Sb", "Sb", "Sb", "Sb", "Sb", "Sb", "Sb", "Sb", "Sb", "Sb", "Sb", "Sb"], "cartesian_positions_angstrom": [[-6.704, -2.286, -16.554], [-3.877, 1.689, -16.569], [-13.706, -0.077, -16.576], [-4.598, 4.297, -15.566], [-9.846, -3.076, -15.612], [-7.169, 0.626, -15.504], [-9.85, -0.098, -14.734], [-7.216, 3.55, -14.593], [-12.438, -3.852, -14.668], [-13.132, -1.202, -13.743], [-3.22, 3.795, -13.031], [-6.204, -1.685, -12.976], [-10.426, -4.136, -11.82], [-6.186, 1.912, -11.76], [-2.204, 1.261, -11.656], [-10.264, 1.523, -11.631], [-7.941, -0.053, -11.401], [-4.519, -0.137, -11.376], [-12.567, 0.136, -11.357], [-3.958, 5.884, -11.318], [-12.56, -1.474, -9.439], [-10.425, -2.808, -9.54], [-8.299, -1.451, -9.365], [-2.111, 2.946, -9.516], [-6.27, 3.132, -9.452], [-4.138, 4.45, -9.303], [-4.222, -1.45, -9.294], [-10.415, 3.001, -9.388], [-12.567, -0.122, -7.327], [-8.333, -0.093, -7.291], [-4.136, 5.835, -7.266], [-4.186, -0.058, -7.265], [-10.426, -4.365, -7.371], [-6.27, 1.526, -7.345], [-2.069, 1.484, -7.323], [-10.456, 1.434, -7.295], [-12.527, -1.476, -5.22], [-14.615, -2.85, -5.22], [-8.351, -1.476, -5.22], [-10.439, -2.85, -5.22], [-4.176, -1.476, -5.22], [-6.264, -2.85, -5.22], [-4.176, 4.429, -5.22], [-6.264, 3.055, -5.22], [-12.527, -0.103, -3.132], [-2.088, 1.476, -3.132], [-8.351, -0.103, -3.132], [-10.439, -4.429, -3.132], [-4.176, -0.103, -3.132], [-10.439, 1.476, -3.132], [-4.176, 5.803, -3.132], [-6.264, 1.476, -3.132], [-12.527, -1.476, -1.044], [-14.615, -2.85, -1.044], [-8.351, -1.476, -1.044], [-10.439, -2.85, -1.044], [-4.176, -1.476, -1.044], [-6.264, -2.85, -1.044], [-4.176, 4.429, -1.044], [-6.264, 3.055, -1.044], [-12.527, -0.103, 1.044], [-2.088, 1.476, 1.044], [-8.351, -0.103, 1.044], [-10.439, -4.429, 1.044], [-4.176, -0.103, 1.044], [-10.439, 1.476, 1.044], [-4.176, 5.803, 1.044], [-6.264, 1.476, 1.044], [-12.527, -1.476, 3.132], [-14.615, -2.85, 3.132], [-8.351, -1.476, 3.132], [-10.439, -2.85, 3.132], [-4.176, -1.476, 3.132], [-6.264, -2.85, 3.132], [-4.176, 4.429, 3.132], [-6.264, 3.055, 3.132], [-12.527, -0.103, 5.22], [-2.088, 1.476, 5.22], [-8.351, -0.103, 5.22], [-10.439, -4.429, 5.22], [-4.176, -0.103, 5.22], [-10.439, 1.476, 5.22], [-4.176, 5.803, 5.22], [-6.264, 1.476, 5.22], [-12.535, -1.481, 7.278], [-4.17, -1.498, 7.276], [-8.367, -1.489, 7.29], [-4.159, 4.426, 7.293], [-6.248, 3.053, 7.303], [-10.444, 3.049, 7.323], [-2.086, 3.033, 7.328], [-10.452, -2.872, 7.355], [-12.544, -0.057, 9.303], [-8.378, -0.091, 9.343], [-4.169, -0.139, 9.35], [-4.16, 5.785, 9.386], [-6.263, 1.436, 9.354], [-2.08, 1.442, 9.42], [-10.452, 1.51, 9.441], [-10.451, -4.393, 9.519], [-12.546, -1.462, 11.316], [-4.163, 4.326, 11.39], [-4.166, -1.532, 11.414], [-8.327, -1.378, 11.455], [-6.255, 2.992, 11.446], [-2.05, 2.981, 11.555], [-10.48, 3.031, 11.613], [-10.4, -2.754, 11.635], [-12.578, -0.012, 13.274], [-4.042, 0.079, 13.269], [-4.381, 5.453, 13.558], [-8.549, -0.032, 13.58], [-6.26, 1.476, 13.607], [-1.939, 1.586, 13.817], [-10.622, 1.661, 13.884], [-10.923, -3.164, 14.239], [-14.625, 0.026, 14.908], [-5.251, 3.576, 15.367], [-8.656, -1.989, 15.496], [-3.694, -1.276, 15.67], [-0.846, 1.317, 17.113], [-8.324, 2.194, 17.033], [-10.754, -0.622, 17.14], [-13.434, -1.664, 17.868], [-3.544, 0.746, 17.871], [-10.948, 2.524, 18.03], [-6.946, -0.6, 18.918], [-13.917, 1.336, 19.012], [-4.193, 3.54, 18.85], [-6.882, 2.74, 19.606], [-9.641, -1.284, 19.692], [-12.408, -5.2, 19.788], [-12.882, -2.435, 20.673], [-3.13, -0.449, 20.542], [-10.107, 1.47, 20.756], [-5.792, -1.066, 21.507], [-12.778, 0.819, 21.61], [-3.064, 2.855, 21.467], [-15.909, -0.48, 22.812], [-6.19, 1.639, 22.626], [-8.952, -2.432, 22.84], [-8.838, 1.058, 23.542], [-11.619, -3.115, 23.705], [-6.077, 4.839, 23.645], [-2.345, 1.726, 24.676], [-9.253, 3.743, 24.715], [-12.07, -0.444, 24.726]]}, "structure_relaxed_in_r2scan": {"lattice_angstrom": [[-4.176, 5.905, 0.0], [-12.527, -5.905, 0.0], [-3.942, -4.616, 41.991]], "species": ["Sb", "Sb", "Sb", "Sb", "Sb", "Sb", "Sb", "Sb", "Sb", "Sb", "Sb", "Sb", "Sb", "Sb", "Sb", "Sb", "Ga", "Ga", "Ga", "Ga", "As", "Ga", "As", "Ga", "Ga", "As", "As", "Ga", "Ga", "Ga", "Ga", "Ga", "Sb", "Sb", "Sb", "Sb", "As", "Ga", "As", "Ga", "As", "Ga", "As", "Ga", "Ga", "Sb", "Ga", "Sb", "Ga", "Sb", "Ga", "Sb", "As", "Ga", "As", "Ga", "As", "Ga", "As", "Ga", "Ga", "Sb", "Ga", "Sb", "Ga", "Sb", "Ga", "Sb", "As", "Ga", "As", "Ga", "As", "Ga", "As", "Ga", "Ga", "Sb", "Ga", "Sb", "Ga", "Sb", "Ga", "Sb", "As", "As", "As", "As", "Ga", "Ga", "Ga", "Ga", "Ga", "Ga", "Ga", "Ga", "Sb", "Sb", "Sb", "Sb", "As", "As", "As", "As", "Ga", "Ga", "Ga", "Ga", "Ga", "Ga", "Ga", "Ga", "Sb", "Sb", "Sb", "Sb", "Sb", "Sb", "Sb", "Sb", "Sb", "Sb", "Sb", "Sb", "Sb", "Sb", "Sb", "Sb", "Sb", "Sb", "Sb", "Sb", "Sb", "Sb", "Sb", "Sb", "Sb", "Sb", "Sb", "Sb", "Sb", "Sb", "Sb", "Sb", "Sb", "Sb", "Sb"], "cartesian_positions_angstrom": [[-6.662, -2.294, -16.537], [-3.798, 1.6, -16.563], [-13.734, -0.127, -16.562], [-4.554, 4.183, -15.518], [-9.79, -3.094, -15.561], [-7.145, 0.589, -15.477], [-9.866, -0.104, -14.8], [-7.198, 3.542, -14.589], [-12.409, -3.875, -14.682], [-13.101, -1.253, -13.723], [-3.196, 3.786, -12.999], [-6.238, -1.74, -12.994], [-10.404, -4.125, -11.814], [-6.192, 1.916, -11.764], [-2.244, 1.253, -11.636], [-10.277, 1.51, -11.618], [-7.94, -0.066, -11.421], [-4.587, -0.152, -11.382], [-12.558, 0.13, -11.358], [-3.949, 5.919, -11.311], [-12.559, -1.469, -9.43], [-10.42, -2.803, -9.524], [-8.299, -1.451, -9.355], [-2.12, 2.977, -9.504], [-6.278, 3.146, -9.459], [-4.153, 4.471, -9.296], [-4.229, -1.444, -9.289], [-10.427, 2.988, -9.39], [-12.566, -0.12, -7.316], [-8.332, -0.094, -7.283], [-4.139, 5.846, -7.251], [-4.2, -0.057, -7.258], [-10.426, -4.363, -7.37], [-6.276, 1.534, -7.353], [-2.083, 1.484, -7.328], [-10.456, 1.437, -7.292], [-12.527, -1.476, -5.22], [-14.615, -2.85, -5.22], [-8.351, -1.476, -5.22], [-10.439, -2.85, -5.22], [-4.176, -1.476, -5.22], [-6.264, -2.85, -5.22], [-4.176, 4.429, -5.22], [-6.264, 3.055, -5.22], [-12.527, -0.103, -3.132], [-2.088, 1.476, -3.132], [-8.351, -0.103, -3.132], [-10.439, -4.429, -3.132], [-4.176, -0.103, -3.132], [-10.439, 1.476, -3.132], [-4.176, 5.803, -3.132], [-6.264, 1.476, -3.132], [-12.527, -1.476, -1.044], [-14.615, -2.85, -1.044], [-8.351, -1.476, -1.044], [-10.439, -2.85, -1.044], [-4.176, -1.476, -1.044], [-6.264, -2.85, -1.044], [-4.176, 4.429, -1.044], [-6.264, 3.055, -1.044], [-12.527, -0.103, 1.044], [-2.088, 1.476, 1.044], [-8.351, -0.103, 1.044], [-10.439, -4.429, 1.044], [-4.176, -0.103, 1.044], [-10.439, 1.476, 1.044], [-4.176, 5.803, 1.044], [-6.264, 1.476, 1.044], [-12.527, -1.476, 3.132], [-14.615, -2.85, 3.132], [-8.351, -1.476, 3.132], [-10.439, -2.85, 3.132], [-4.176, -1.476, 3.132], [-6.264, -2.85, 3.132], [-4.176, 4.429, 3.132], [-6.264, 3.055, 3.132], [-12.527, -0.103, 5.22], [-2.088, 1.476, 5.22], [-8.351, -0.103, 5.22], [-10.439, -4.429, 5.22], [-4.176, -0.103, 5.22], [-10.439, 1.476, 5.22], [-4.176, 5.803, 5.22], [-6.264, 1.476, 5.22], [-12.537, -1.482, 7.279], [-4.169, -1.498, 7.275], [-8.365, -1.489, 7.29], [-4.152, 4.431, 7.297], [-6.24, 3.058, 7.3], [-10.441, 3.047, 7.322], [-2.083, 3.028, 7.33], [-10.449, -2.871, 7.353], [-12.54, -0.056, 9.295], [-8.371, -0.085, 9.335], [-4.172, -0.138, 9.342], [-4.158, 5.784, 9.385], [-6.262, 1.442, 9.353], [-2.081, 1.436, 9.421], [-10.449, 1.509, 9.44], [-10.447, -4.395, 9.516], [-12.539, -1.485, 11.302], [-4.15, 4.327, 11.391], [-4.17, -1.529, 11.41], [-8.314, -1.368, 11.454], [-6.25, 3.0, 11.44], [-2.047, 2.959, 11.558], [-10.474, 3.033, 11.603], [-10.378, -2.758, 11.627], [-12.577, -0.003, 13.245], [-4.03, 0.084, 13.26], [-4.375, 5.442, 13.568], [-8.529, -0.016, 13.573], [-6.249, 1.496, 13.608], [-1.927, 1.585, 13.836], [-10.618, 1.667, 13.877], [-10.865, -3.196, 14.242], [-14.602, -0.001, 14.922], [-5.255, 3.57, 15.368], [-8.643, -1.974, 15.533], [-3.711, -1.298, 15.681], [-0.817, 1.273, 17.139], [-8.319, 2.176, 17.048], [-10.751, -0.606, 17.163], [-13.405, -1.685, 17.874], [-3.526, 0.748, 17.862], [-10.976, 2.534, 17.95], [-6.974, -0.622, 18.884], [-13.89, 1.3, 18.982], [-4.186, 3.605, 18.822], [-6.847, 2.756, 19.602], [-9.641, -1.294, 19.699], [-12.383, -5.164, 19.803], [-12.861, -2.392, 20.707], [-3.119, -0.441, 20.536], [-10.1, 1.474, 20.781], [-5.792, -1.05, 21.46], [-12.777, 0.808, 21.579], [-3.036, 2.903, 21.406], [-15.92, -0.431, 22.855], [-6.216, 1.617, 22.636], [-8.981, -2.448, 22.895], [-8.86, 1.051, 23.477], [-11.632, -3.145, 23.74], [-6.085, 4.857, 23.661], [-2.441, 1.714, 24.64], [-9.273, 3.77, 24.68], [-12.109, -0.431, 24.728]]}}, {"contact_face": "(11-23)", "contact_strains_percent": [5.0, -6.1], "area_angstrom2": 98.6, "formula": "As24Ga50Sb70", "electron_barrier_eV": 0.04, "hole_barrier_eV": 0.37, "interface_energy_J_per_m2": 0.65, "rough_electron_barriers_at_the_semiconductors_upper_and_lower_faces_from_the_field_in_its_middle_eV": [0.1, -0.01], "k_mesh": [4, 2, 1], "largest_force_eV_per_angstrom": 0.07, "relaxation_settled": true, "thickest_mixed_layer_angstrom": 0.0, "contact_atoms": 42, "contact_atoms_over_3.6_angstrom_from_the_semiconductors": 30, "structure_from_the_learned_potential": {"lattice_angstrom": [[4.176, 5.905, 0.0], [-12.527, 5.905, 0.0], [-4.074, -1.887, 41.322]], "species": ["Sb", "Sb", "Sb", "Sb", "Sb", "Sb", "Sb", "Sb", "Sb", "Sb", "Sb", "Sb", "Sb", "Sb", "Ga", "Sb", "Ga", "Sb", "As", "Ga", "As", "Ga", "As", "Ga", "As", "Ga", "Ga", "Ga", "Ga", "Ga", "Sb", "Sb", "Sb", "Sb", "As", "Ga", "As", "Ga", "As", "Ga", "As", "Ga", "Ga", "Sb", "Ga", "Sb", "Ga", "Sb", "Ga", "Sb", "As", "Ga", "As", "Ga", "As", "Ga", "As", "Ga", "Ga", "Sb", "Ga", "Sb", "Ga", "Sb", "Ga", "Sb", "As", "Ga", "As", "Ga", "As", "Ga", "As", "Ga", "Ga", "Sb", "Ga", "Sb", "Ga", "Sb", "Ga", "Sb", "As", "As", "As", "As", "Ga", "Ga", "Ga", "Ga", "Ga", "Ga", "Ga", "Ga", "Sb", "Sb", "Sb", "Sb", "As", "As", "As", "Ga", "As", "Ga", "Ga", "Ga", "Ga", "Ga", "Ga", "Ga", "Sb", "Sb", "Sb", "Sb", "Sb", "Sb", "Sb", "Sb", "Sb", "Sb", "Sb", "Sb", "Sb", "Sb", "Sb", "Sb", "Sb", "Sb", "Sb", "Sb", "Sb", "Sb", "Sb", "Sb", "Sb", "Sb", "Sb", "Sb", "Sb", "Sb", "Sb", "Sb", "Sb", "Sb"], "cartesian_positions_angstrom": [[-4.114, 9.761, -16.198], [-11.055, 7.877, -15.915], [-1.351, 5.817, -15.984], [-5.66, 3.237, -15.072], [1.348, 5.4, -15.033], [-8.375, 7.2, -14.968], [-2.783, 2.264, -14.25], [-5.269, 5.926, -14.123], [-8.015, 10.033, -13.931], [-5.374, 9.186, -13.298], [-10.49, 7.584, -11.89], [-8.401, 5.656, -11.728], [-2.065, 7.642, -11.852], [-0.077, 5.58, -11.695], [-4.099, 5.995, -11.53], [-1.964, 1.389, -11.59], [-8.168, 11.632, -11.483], [-6.226, 7.533, -11.189], [-4.159, 4.449, -9.511], [-10.415, 8.845, -9.529], [-8.384, 10.351, -9.356], [-2.042, 8.906, -9.527], [0.007, 4.355, -9.3], [-2.118, 3.042, -9.464], [-8.316, 4.444, -9.289], [-6.276, 9.107, -9.164], [-4.13, 5.768, -7.349], [-8.375, 11.734, -7.279], [-0.014, 5.813, -7.27], [-8.35, 5.848, -7.245], [-2.082, 7.405, -7.36], [-2.112, 1.49, -7.34], [-10.448, 7.391, -7.341], [-6.226, 7.351, -7.253], [-8.351, 4.429, -5.22], [-6.264, 8.96, -5.22], [-4.176, 4.429, -5.22], [-6.264, 3.055, -5.22], [-8.351, 10.334, -5.22], [2.088, 3.055, -5.22], [0.0, 4.429, -5.22], [-2.088, 3.055, -5.22], [-8.351, 5.803, -3.132], [-6.264, 7.381, -3.132], [-4.176, 5.803, -3.132], [-2.088, 7.381, -3.132], [-8.351, 11.708, -3.132], [-10.439, 7.381, -3.132], [0.0, 5.803, -3.132], [-2.088, 1.476, -3.132], [-8.351, 4.429, -1.044], [-6.264, 8.96, -1.044], [-4.176, 4.429, -1.044], [-6.264, 3.055, -1.044], [-8.351, 10.334, -1.044], [2.088, 3.055, -1.044], [0.0, 4.429, -1.044], [-2.088, 3.055, -1.044], [-8.351, 5.803, 1.044], [-6.264, 7.381, 1.044], [-4.176, 5.803, 1.044], [-2.088, 7.381, 1.044], [-8.351, 11.708, 1.044], [-10.439, 7.381, 1.044], [0.0, 5.803, 1.044], [-2.088, 1.476, 1.044], [-8.351, 4.429, 3.132], [-6.264, 8.96, 3.132], [-4.176, 4.429, 3.132], [-6.264, 3.055, 3.132], [-8.351, 10.334, 3.132], [2.088, 3.055, 3.132], [0.0, 4.429, 3.132], [-2.088, 3.055, 3.132], [-8.351, 5.803, 5.22], [-6.264, 7.381, 5.22], [-4.176, 5.803, 5.22], [-2.088, 7.381, 5.22], [-8.351, 11.708, 5.22], [-10.439, 7.381, 5.22], [0.0, 5.803, 5.22], [-2.088, 1.476, 5.22], [-8.348, 4.42, 7.288], [-8.35, 10.323, 7.286], [-0.016, 4.415, 7.287], [-4.172, 4.433, 7.303], [-2.101, 3.045, 7.312], [-6.258, 8.949, 7.321], [-10.445, 8.955, 7.323], [-2.08, 8.952, 7.332], [-8.353, 5.819, 9.341], [-8.362, 11.715, 9.346], [-0.041, 5.78, 9.362], [-4.139, 5.802, 9.389], [-2.125, 1.449, 9.387], [-6.239, 7.371, 9.416], [-10.45, 7.392, 9.431], [-2.081, 7.424, 9.468], [-8.361, 10.325, 11.39], [-8.348, 4.448, 11.428], [-0.048, 4.367, 11.419], [-6.286, 8.984, 11.491], [-4.145, 4.489, 11.502], [-2.125, 2.941, 11.541], [-10.447, 8.912, 11.595], [-2.036, 8.985, 11.625], [-8.458, 6.257, 13.05], [-0.349, 5.787, 13.413], [-4.059, 6.026, 13.5], [-8.109, 11.573, 13.51], [2.098, 7.079, 13.607], [-6.331, 7.591, 13.744], [-10.498, 7.587, 13.9], [-2.069, 7.701, 13.935], [-1.491, 3.556, 15.11], [-7.75, 9.621, 15.454], [-4.159, 4.482, 15.688], [-5.218, 10.249, 16.77], [0.366, 2.341, 17.064], [-2.309, 6.191, 17.148], [-9.181, 7.029, 17.855], [-2.199, 9.006, 17.958], [0.75, 5.049, 17.906], [-3.659, 2.556, 18.894], [-6.445, 6.445, 18.796], [-9.113, 10.409, 18.881], [-6.024, 9.242, 19.41], [-0.516, 1.353, 19.682], [-3.203, 5.271, 19.708], [-3.412, 8.691, 20.566], [-10.324, 6.682, 20.531], [-0.484, 4.739, 20.568], [-9.944, 9.399, 21.498], [-0.229, 7.458, 21.538], [-7.209, 5.518, 21.485], [-7.324, 8.86, 22.532], [2.371, 6.908, 22.757], [-4.615, 4.882, 22.703], [-1.49, 3.747, 23.651], [-4.234, 7.591, 23.647], [-11.207, 5.612, 23.695], [1.192, 3.251, 24.67], [-1.498, 7.111, 24.511], [-8.5, 5.038, 24.545]]}, "structure_relaxed_in_r2scan": {"lattice_angstrom": [[4.176, 5.905, 0.0], [-12.527, 5.905, 0.0], [-3.968, -1.835, 41.317]], "species": ["Sb", "Sb", "Sb", "Sb", "Sb", "Sb", "Sb", "Sb", "Sb", "Sb", "Sb", "Sb", "Sb", "Sb", "Ga", "Sb", "Ga", "Sb", "As", "Ga", "As", "Ga", "As", "Ga", "As", "Ga", "Ga", "Ga", "Ga", "Ga", "Sb", "Sb", "Sb", "Sb", "As", "Ga", "As", "Ga", "As", "Ga", "As", "Ga", "Ga", "Sb", "Ga", "Sb", "Ga", "Sb", "Ga", "Sb", "As", "Ga", "As", "Ga", "As", "Ga", "As", "Ga", "Ga", "Sb", "Ga", "Sb", "Ga", "Sb", "Ga", "Sb", "As", "Ga", "As", "Ga", "As", "Ga", "As", "Ga", "Ga", "Sb", "Ga", "Sb", "Ga", "Sb", "Ga", "Sb", "As", "As", "As", "As", "Ga", "Ga", "Ga", "Ga", "Ga", "Ga", "Ga", "Ga", "Sb", "Sb", "Sb", "Sb", "As", "As", "As", "Ga", "As", "Ga", "Ga", "Ga", "Ga", "Ga", "Ga", "Ga", "Sb", "Sb", "Sb", "Sb", "Sb", "Sb", "Sb", "Sb", "Sb", "Sb", "Sb", "Sb", "Sb", "Sb", "Sb", "Sb", "Sb", "Sb", "Sb", "Sb", "Sb", "Sb", "Sb", "Sb", "Sb", "Sb", "Sb", "Sb", "Sb", "Sb", "Sb", "Sb", "Sb", "Sb"], "cartesian_positions_angstrom": [[-4.138, 9.708, -16.189], [-11.122, 7.82, -15.913], [-1.45, 5.785, -15.97], [-5.713, 3.181, -15.043], [1.256, 5.432, -15.041], [-8.454, 7.182, -14.928], [-2.841, 2.277, -14.184], [-5.318, 5.903, -14.129], [-8.022, 10.007, -13.925], [-5.392, 9.167, -13.288], [-10.49, 7.543, -11.876], [-8.356, 5.647, -11.794], [-2.029, 7.622, -11.837], [-0.054, 5.582, -11.654], [-4.112, 6.019, -11.518], [-1.944, 1.377, -11.572], [-8.174, 11.573, -11.495], [-6.228, 7.554, -11.167], [-4.149, 4.462, -9.507], [-10.398, 8.824, -9.531], [-8.368, 10.327, -9.338], [-2.043, 8.931, -9.537], [0.032, 4.346, -9.28], [-2.106, 3.054, -9.467], [-8.277, 4.491, -9.316], [-6.22, 9.13, -9.172], [-4.128, 5.775, -7.349], [-8.371, 11.728, -7.286], [-0.007, 5.819, -7.271], [-8.323, 5.858, -7.253], [-2.077, 7.419, -7.368], [-2.099, 1.495, -7.341], [-10.44, 7.385, -7.332], [-6.209, 7.371, -7.25], [-8.351, 4.429, -5.22], [-6.264, 8.96, -5.22], [-4.176, 4.429, -5.22], [-6.264, 3.055, -5.22], [-8.351, 10.334, -5.22], [2.088, 3.055, -5.22], [0.0, 4.429, -5.22], [-2.088, 3.055, -5.22], [-8.351, 5.803, -3.132], [-6.264, 7.381, -3.132], [-4.176, 5.803, -3.132], [-2.088, 7.381, -3.132], [-8.351, 11.708, -3.132], [-10.439, 7.381, -3.132], [0.0, 5.803, -3.132], [-2.088, 1.476, -3.132], [-8.351, 4.429, -1.044], [-6.264, 8.96, -1.044], [-4.176, 4.429, -1.044], [-6.264, 3.055, -1.044], [-8.351, 10.334, -1.044], [2.088, 3.055, -1.044], [0.0, 4.429, -1.044], [-2.088, 3.055, -1.044], [-8.351, 5.803, 1.044], [-6.264, 7.381, 1.044], [-4.176, 5.803, 1.044], [-2.088, 7.381, 1.044], [-8.351, 11.708, 1.044], [-10.439, 7.381, 1.044], [0.0, 5.803, 1.044], [-2.088, 1.476, 1.044], [-8.351, 4.429, 3.132], [-6.264, 8.96, 3.132], [-4.176, 4.429, 3.132], [-6.264, 3.055, 3.132], [-8.351, 10.334, 3.132], [2.088, 3.055, 3.132], [0.0, 4.429, 3.132], [-2.088, 3.055, 3.132], [-8.351, 5.803, 5.22], [-6.264, 7.381, 5.22], [-4.176, 5.803, 5.22], [-2.088, 7.381, 5.22], [-8.351, 11.708, 5.22], [-10.439, 7.381, 5.22], [0.0, 5.803, 5.22], [-2.088, 1.476, 5.22], [-8.35, 4.422, 7.287], [-8.354, 10.329, 7.286], [-0.014, 4.416, 7.289], [-4.176, 4.435, 7.296], [-2.108, 3.049, 7.306], [-6.266, 8.949, 7.322], [-10.445, 8.95, 7.324], [-2.083, 8.948, 7.331], [-8.354, 5.82, 9.337], [-8.357, 11.721, 9.343], [-0.04, 5.779, 9.364], [-4.146, 5.799, 9.38], [-2.123, 1.456, 9.381], [-6.242, 7.376, 9.424], [-10.448, 7.399, 9.436], [-2.084, 7.418, 9.465], [-8.369, 10.346, 11.394], [-8.344, 4.435, 11.416], [-0.049, 4.363, 11.424], [-6.298, 8.997, 11.493], [-4.16, 4.491, 11.495], [-2.133, 2.947, 11.536], [-10.444, 8.918, 11.602], [-2.038, 8.971, 11.613], [-8.456, 6.259, 13.038], [-0.337, 5.805, 13.424], [-4.074, 6.026, 13.494], [-8.109, 11.584, 13.526], [2.088, 7.081, 13.605], [-6.345, 7.626, 13.754], [-10.491, 7.583, 13.902], [-2.089, 7.696, 13.923], [-1.549, 3.542, 15.139], [-7.776, 9.617, 15.472], [-4.213, 4.515, 15.696], [-5.207, 10.207, 16.741], [0.328, 2.331, 17.067], [-2.311, 6.164, 17.158], [-9.176, 6.984, 17.825], [-2.214, 8.961, 17.973], [0.783, 5.033, 17.876], [-3.676, 2.547, 18.926], [-6.446, 6.433, 18.736], [-9.112, 10.405, 18.873], [-6.008, 9.206, 19.398], [-0.527, 1.348, 19.683], [-3.193, 5.249, 19.716], [-3.43, 8.69, 20.581], [-10.352, 6.704, 20.548], [-0.466, 4.757, 20.54], [-9.93, 9.4, 21.492], [-0.231, 7.46, 21.561], [-7.189, 5.537, 21.44], [-7.281, 8.888, 22.516], [2.385, 6.94, 22.761], [-4.618, 4.878, 22.706], [-1.428, 3.775, 23.642], [-4.212, 7.589, 23.646], [-11.192, 5.623, 23.694], [1.225, 3.259, 24.652], [-1.492, 7.115, 24.529], [-8.498, 5.057, 24.527]]}}, {"contact_face": "(02-21)", "contact_strains_percent": [3.4, -6.5], "area_angstrom2": 98.6, "formula": "As24Ga52Sb69", "electron_barrier_eV": 0.14, "hole_barrier_eV": 0.28, "interface_energy_J_per_m2": 0.55, "rough_electron_barriers_at_the_semiconductors_upper_and_lower_faces_from_the_field_in_its_middle_eV": [0.06, 0.21], "k_mesh": [4, 2, 1], "largest_force_eV_per_angstrom": 0.065, "relaxation_settled": true, "thickest_mixed_layer_angstrom": 0.0, "contact_atoms": 41, "contact_atoms_over_3.6_angstrom_from_the_semiconductors": 29, "structure_from_the_learned_potential": {"lattice_angstrom": [[-8.351, 0.0, 0.0], [-4.176, -11.811, 0.0], [4.865, 3.557, 40.771]], "species": ["Sb", "Sb", "Sb", "Sb", "Sb", "Sb", "Sb", "Sb", "Sb", "Sb", "Sb", "Sb", "Ga", "Sb", "Sb", "Ga", "Ga", "Sb", "Ga", "As", "Ga", "As", "As", "Ga", "As", "Ga", "Ga", "Ga", "Ga", "Ga", "Ga", "Sb", "Sb", "Sb", "Sb", "As", "Ga", "As", "Ga", "As", "Ga", "As", "Ga", "Ga", "Sb", "Ga", "Sb", "Ga", "Sb", "Ga", "Sb", "As", "Ga", "As", "Ga", "As", "Ga", "As", "Ga", "Ga", "Sb", "Ga", "Sb", "Ga", "Sb", "Ga", "Sb", "As", "Ga", "As", "Ga", "As", "Ga", "As", "Ga", "Ga", "Sb", "Ga", "Sb", "Ga", "Sb", "Ga", "Sb", "As", "As", "As", "As", "Ga", "Ga", "Ga", "Ga", "Ga", "Ga", "Ga", "Ga", "Sb", "Sb", "Sb", "Sb", "As", "Ga", "As", "As", "Ga", "As", "Ga", "Ga", "Ga", "Ga", "Sb", "Sb", "Ga", "Ga", "Sb", "Sb", "Sb", "Sb", "Sb", "Sb", "Sb", "Sb", "Sb", "Sb", "Sb", "Sb", "Sb", "Sb", "Sb", "Sb", "Sb", "Sb", "Sb", "Sb", "Sb", "Sb", "Sb", "Sb", "Sb", "Sb", "Sb", "Sb", "Sb", "Sb", "Sb", "Sb"], "cartesian_positions_angstrom": [[-5.993, -6.97, -15.793], [-4.379, -10.906, -15.31], [-7.578, -3.004, -15.933], [-9.011, -5.524, -15.186], [-2.069, -1.475, -15.166], [-7.494, -9.567, -14.965], [-3.082, -4.392, -14.17], [-4.507, -0.444, -13.964], [-4.027, -7.162, -13.578], [-6.927, -2.045, -13.261], [-9.422, -8.014, -13.343], [-6.055, -10.14, -11.829], [-8.214, -0.041, -11.504], [-6.484, -4.461, -11.621], [-2.173, -4.431, -11.446], [-8.543, -6.197, -11.427], [-3.95, 0.14, -11.382], [-10.288, -10.162, -11.516], [-4.3, -5.941, -11.21], [-4.203, -1.44, -9.462], [-6.226, -8.87, -9.493], [-8.313, -1.398, -9.391], [-8.312, -7.429, -9.31], [-6.314, -2.878, -9.472], [-4.218, -7.404, -9.258], [-2.073, -2.709, -9.42], [-10.442, -8.713, -9.351], [-4.191, -0.12, -7.322], [-8.326, -5.99, -7.288], [-8.362, -0.085, -7.276], [-4.169, -5.974, -7.259], [-2.068, -4.397, -7.364], [-6.284, -10.351, -7.327], [-6.248, -4.396, -7.328], [-10.446, -10.337, -7.303], [-8.351, -7.381, -5.22], [-10.439, -8.755, -5.22], [-4.176, -7.381, -5.22], [-6.264, -8.755, -5.22], [-4.176, -1.476, -5.22], [-6.264, -2.85, -5.22], [-8.351, -1.476, -5.22], [-2.088, -2.85, -5.22], [-8.351, -6.008, -3.132], [-10.439, -10.334, -3.132], [-4.176, -6.008, -3.132], [-6.264, -10.334, -3.132], [-4.176, -0.103, -3.132], [-6.264, -4.429, -3.132], [-8.351, -0.103, -3.132], [-2.088, -4.429, -3.132], [-8.351, -7.381, -1.044], [-10.439, -8.755, -1.044], [-4.176, -7.381, -1.044], [-6.264, -8.755, -1.044], [-4.176, -1.476, -1.044], [-6.264, -2.85, -1.044], [-8.351, -1.476, -1.044], [-2.088, -2.85, -1.044], [-8.351, -6.008, 1.044], [-10.439, -10.334, 1.044], [-4.176, -6.008, 1.044], [-6.264, -10.334, 1.044], [-4.176, -0.103, 1.044], [-6.264, -4.429, 1.044], [-8.351, -0.103, 1.044], [-2.088, -4.429, 1.044], [-8.351, -7.381, 3.132], [-10.439, -8.755, 3.132], [-4.176, -7.381, 3.132], [-6.264, -8.755, 3.132], [-4.176, -1.476, 3.132], [-6.264, -2.85, 3.132], [-8.351, -1.476, 3.132], [-2.088, -2.85, 3.132], [-8.351, -6.008, 5.22], [-10.439, -10.334, 5.22], [-4.176, -6.008, 5.22], [-6.264, -10.334, 5.22], [-4.176, -0.103, 5.22], [-6.264, -4.429, 5.22], [-8.351, -0.103, 5.22], [-2.088, -4.429, 5.22], [-4.176, -1.508, 7.28], [-8.347, -7.379, 7.287], [-4.184, -7.369, 7.295], [-8.36, -1.489, 7.319], [-10.445, -8.745, 7.29], [-6.272, -2.851, 7.316], [-2.086, -2.869, 7.324], [-6.262, -8.773, 7.328], [-8.331, -5.957, 9.32], [-4.186, -0.162, 9.359], [-4.196, -5.962, 9.351], [-8.363, -0.131, 9.421], [-10.444, -10.392, 9.326], [-6.285, -10.392, 9.413], [-6.269, -4.36, 9.466], [-2.079, -4.397, 9.464], [-4.227, -7.462, 11.301], [-10.428, -8.679, 11.269], [-8.321, -7.414, 11.303], [-4.193, -1.488, 11.496], [-2.052, -2.748, 11.555], [-8.327, -1.362, 11.642], [-6.286, -8.881, 11.545], [-6.32, -2.856, 11.666], [-4.183, -6.16, 13.348], [-4.021, 0.075, 13.392], [-2.149, -4.5, 13.544], [-10.324, -10.168, 13.382], [-8.564, -6.256, 13.452], [-0.039, 0.194, 13.672], [-6.392, -4.698, 13.664], [-6.29, -10.034, 13.932], [-9.498, -8.173, 15.26], [-3.908, -7.409, 15.716], [-4.827, -1.205, 15.688], [-7.484, 0.008, 16.253], [-6.097, -3.782, 16.387], [-3.056, -4.708, 16.294], [-7.11, -6.502, 17.506], [-5.915, -10.411, 17.487], [-8.502, -2.415, 17.398], [-3.268, -1.028, 18.1], [-9.666, -5.242, 18.489], [-8.637, -9.006, 18.148], [-5.632, 0.235, 19.319], [-11.058, -7.651, 19.304], [-4.283, -3.872, 19.395], [-7.186, -2.318, 20.006], [-4.729, -10.276, 20.106], [-5.835, -6.28, 20.057], [-1.289, -1.082, 21.16], [-7.078, -8.944, 21.175], [-8.159, -4.958, 21.251], [-3.118, -3.594, 22.022], [-8.624, -11.417, 21.939], [-10.004, -7.426, 21.97], [-5.462, -2.297, 23.081], [-10.936, -10.057, 23.035], [-3.979, -6.177, 23.209], [-7.159, -4.795, 23.918], [-8.62, -0.738, 23.848], [-5.86, -8.586, 23.822]]}, "structure_relaxed_in_r2scan": {"lattice_angstrom": [[-8.351, 0.0, 0.0], [-4.176, -11.811, 0.0], [4.846, 3.616, 40.795]], "species": ["Sb", "Sb", "Sb", "Sb", "Sb", "Sb", "Sb", "Sb", "Sb", "Sb", "Sb", "Sb", "Ga", "Sb", "Sb", "Ga", "Ga", "Sb", "Ga", "As", "Ga", "As", "As", "Ga", "As", "Ga", "Ga", "Ga", "Ga", "Ga", "Ga", "Sb", "Sb", "Sb", "Sb", "As", "Ga", "As", "Ga", "As", "Ga", "As", "Ga", "Ga", "Sb", "Ga", "Sb", "Ga", "Sb", "Ga", "Sb", "As", "Ga", "As", "Ga", "As", "Ga", "As", "Ga", "Ga", "Sb", "Ga", "Sb", "Ga", "Sb", "Ga", "Sb", "As", "Ga", "As", "Ga", "As", "Ga", "As", "Ga", "Ga", "Sb", "Ga", "Sb", "Ga", "Sb", "Ga", "Sb", "As", "As", "As", "As", "Ga", "Ga", "Ga", "Ga", "Ga", "Ga", "Ga", "Ga", "Sb", "Sb", "Sb", "Sb", "As", "Ga", "As", "As", "Ga", "As", "Ga", "Ga", "Ga", "Ga", "Sb", "Sb", "Ga", "Ga", "Sb", "Sb", "Sb", "Sb", "Sb", "Sb", "Sb", "Sb", "Sb", "Sb", "Sb", "Sb", "Sb", "Sb", "Sb", "Sb", "Sb", "Sb", "Sb", "Sb", "Sb", "Sb", "Sb", "Sb", "Sb", "Sb", "Sb", "Sb", "Sb", "Sb", "Sb", "Sb"], "cartesian_positions_angstrom": [[-5.981, -6.989, -15.762], [-4.4, -10.891, -15.396], [-7.566, -2.995, -15.915], [-8.998, -5.544, -15.201], [-2.058, -1.508, -15.212], [-7.47, -9.614, -14.978], [-3.048, -4.397, -14.176], [-4.496, -0.468, -13.977], [-4.028, -7.15, -13.573], [-6.909, -2.084, -13.221], [-9.402, -7.992, -13.39], [-6.071, -10.147, -11.823], [-8.223, -0.018, -11.479], [-6.486, -4.45, -11.582], [-2.146, -4.455, -11.448], [-8.513, -6.228, -11.45], [-3.969, 0.121, -11.391], [-10.294, -10.163, -11.542], [-4.296, -5.927, -11.21], [-4.206, -1.443, -9.452], [-6.227, -8.873, -9.495], [-8.32, -1.389, -9.38], [-8.315, -7.437, -9.309], [-6.322, -2.862, -9.456], [-4.24, -7.39, -9.25], [-2.076, -2.715, -9.439], [-10.462, -8.706, -9.372], [-4.19, -0.12, -7.321], [-8.332, -5.994, -7.292], [-8.361, -0.072, -7.269], [-4.17, -5.967, -7.252], [-2.068, -4.395, -7.371], [-6.287, -10.346, -7.324], [-6.254, -4.399, -7.324], [-10.444, -10.33, -7.312], [-8.351, -7.381, -5.22], [-10.439, -8.755, -5.22], [-4.176, -7.381, -5.22], [-6.264, -8.755, -5.22], [-4.176, -1.476, -5.22], [-6.264, -2.85, -5.22], [-8.351, -1.476, -5.22], [-2.088, -2.85, -5.22], [-8.351, -6.008, -3.132], [-10.439, -10.334, -3.132], [-4.176, -6.008, -3.132], [-6.264, -10.334, -3.132], [-4.176, -0.103, -3.132], [-6.264, -4.429, -3.132], [-8.351, -0.103, -3.132], [-2.088, -4.429, -3.132], [-8.351, -7.381, -1.044], [-10.439, -8.755, -1.044], [-4.176, -7.381, -1.044], [-6.264, -8.755, -1.044], [-4.176, -1.476, -1.044], [-6.264, -2.85, -1.044], [-8.351, -1.476, -1.044], [-2.088, -2.85, -1.044], [-8.351, -6.008, 1.044], [-10.439, -10.334, 1.044], [-4.176, -6.008, 1.044], [-6.264, -10.334, 1.044], [-4.176, -0.103, 1.044], [-6.264, -4.429, 1.044], [-8.351, -0.103, 1.044], [-2.088, -4.429, 1.044], [-8.351, -7.381, 3.132], [-10.439, -8.755, 3.132], [-4.176, -7.381, 3.132], [-6.264, -8.755, 3.132], [-4.176, -1.476, 3.132], [-6.264, -2.85, 3.132], [-8.351, -1.476, 3.132], [-2.088, -2.85, 3.132], [-8.351, -6.008, 5.22], [-10.439, -10.334, 5.22], [-4.176, -6.008, 5.22], [-6.264, -10.334, 5.22], [-4.176, -0.103, 5.22], [-6.264, -4.429, 5.22], [-8.351, -0.103, 5.22], [-2.088, -4.429, 5.22], [-4.171, -1.507, 7.279], [-8.339, -7.38, 7.289], [-4.177, -7.369, 7.294], [-8.351, -1.49, 7.313], [-10.438, -8.748, 7.295], [-6.266, -2.853, 7.32], [-2.079, -2.87, 7.33], [-6.256, -8.777, 7.332], [-8.318, -5.95, 9.32], [-4.178, -0.166, 9.359], [-4.184, -5.957, 9.346], [-8.348, -0.138, 9.415], [-10.434, -10.39, 9.336], [-6.274, -10.403, 9.408], [-6.256, -4.356, 9.474], [-2.065, -4.39, 9.48], [-4.231, -7.472, 11.276], [-10.416, -8.682, 11.292], [-8.3, -7.428, 11.284], [-4.173, -1.484, 11.498], [-2.029, -2.743, 11.579], [-8.305, -1.351, 11.637], [-6.278, -8.898, 11.537], [-6.303, -2.846, 11.675], [-4.194, -6.18, 13.333], [-3.97, 0.054, 13.422], [-2.12, -4.559, 13.518], [-10.269, -10.184, 13.4], [-8.493, -6.258, 13.425], [-0.0, 0.2, 13.681], [-6.372, -4.682, 13.67], [-6.249, -10.02, 13.921], [-9.537, -8.135, 15.235], [-3.943, -7.404, 15.718], [-4.859, -1.27, 15.659], [-7.5, -0.018, 16.249], [-6.147, -3.848, 16.42], [-3.111, -4.69, 16.221], [-7.016, -6.568, 17.506], [-5.989, -10.418, 17.493], [-8.521, -2.416, 17.398], [-3.377, -1.037, 18.122], [-9.806, -5.216, 18.503], [-8.712, -8.962, 18.014], [-5.671, 0.267, 19.34], [-11.086, -7.667, 19.337], [-4.064, -3.893, 19.46], [-7.262, -2.261, 20.034], [-4.773, -10.229, 20.064], [-5.871, -6.244, 20.105], [-1.307, -1.033, 21.197], [-7.033, -8.848, 21.232], [-8.196, -4.896, 21.227], [-3.048, -3.584, 22.101], [-8.644, -11.399, 21.934], [-9.998, -7.427, 22.002], [-5.406, -2.261, 23.059], [-10.938, -10.043, 23.019], [-4.001, -6.155, 23.254], [-7.21, -4.774, 23.884], [-8.64, -0.713, 23.884], [-5.868, -8.561, 23.838]]}}, {"contact_face": "(11-23)", "contact_strains_percent": [5.0, -6.1], "area_angstrom2": 98.6, "formula": "As24Ga51Sb71", "electron_barrier_eV": 0.12, "hole_barrier_eV": 0.29, "interface_energy_J_per_m2": 0.51, "k_mesh": [4, 2, 1], "largest_force_eV_per_angstrom": 0.082, "relaxation_settled": true, "thickest_mixed_layer_angstrom": 0.0, "contact_atoms": 42, "contact_atoms_over_3.6_angstrom_from_the_semiconductors": 31, "structure_from_the_learned_potential": {"lattice_angstrom": [[4.176, 5.905, 0.0], [-12.527, 5.905, 0.0], [3.42, 0.113, 41.484]], "species": ["Sb", "Sb", "Sb", "Sb", "Sb", "Sb", "Sb", "Sb", "Sb", "Sb", "Sb", "Sb", "Sb", "Sb", "Ga", "Ga", "Sb", "Ga", "Sb", "As", "Ga", "Ga", "As", "As", "As", "Ga", "Ga", "Ga", "Ga", "Ga", "Ga", "Sb", "Sb", "Sb", "Sb", "As", "Ga", "As", "Ga", "As", "Ga", "As", "Ga", "Ga", "Sb", "Ga", "Sb", "Ga", "Sb", "Ga", "Sb", "As", "Ga", "As", "Ga", "As", "Ga", "As", "Ga", "Ga", "Sb", "Ga", "Sb", "Ga", "Sb", "Ga", "Sb", "As", "Ga", "As", "Ga", "As", "Ga", "As", "Ga", "Ga", "Sb", "Ga", "Sb", "Ga", "Sb", "Ga", "Sb", "As", "As", "As", "As", "Ga", "Ga", "Ga", "Ga", "Ga", "Ga", "Ga", "Sb", "Sb", "Ga", "Sb", "Sb", "As", "As", "Ga", "As", "Ga", "As", "Ga", "Ga", "Ga", "Ga", "Ga", "Sb", "Ga", "Sb", "Sb", "Sb", "Sb", "Sb", "Sb", "Sb", "Sb", "Sb", "Sb", "Sb", "Sb", "Sb", "Sb", "Sb", "Sb", "Sb", "Sb", "Sb", "Sb", "Sb", "Sb", "Sb", "Sb", "Sb", "Sb", "Sb", "Sb", "Sb", "Sb", "Sb", "Sb", "Sb", "Sb"], "cartesian_positions_angstrom": [[-7.044, 10.298, -15.881], [-2.866, 7.79, -16.196], [1.265, 5.822, -15.747], [-9.049, 6.069, -15.112], [-0.458, 1.442, -15.486], [-4.109, 2.9, -15.421], [-1.541, 4.059, -14.749], [-5.19, 5.045, -13.869], [-10.292, 8.568, -13.946], [-7.838, 4.11, -13.358], [-7.823, 9.783, -13.162], [-2.062, 7.52, -11.846], [0.055, 5.57, -11.727], [-2.06, 1.631, -11.866], [-4.189, 6.014, -11.454], [-8.457, 11.749, -11.34], [-10.422, 7.28, -11.401], [-8.199, 5.829, -11.302], [-6.334, 7.685, -11.587], [-4.191, 4.444, -9.478], [-2.113, 3.0, -9.564], [-2.059, 8.877, -9.533], [-0.011, 4.414, -9.301], [-8.29, 4.419, -9.296], [-8.374, 10.381, -9.286], [-10.428, 8.994, -9.366], [-6.259, 9.044, -9.364], [-4.162, 5.784, -7.34], [-0.004, 5.835, -7.261], [-8.318, 5.815, -7.267], [-8.383, 11.761, -7.244], [-2.087, 7.392, -7.354], [-2.111, 1.526, -7.361], [-10.43, 7.373, -7.306], [-6.239, 7.394, -7.322], [-8.351, 4.429, -5.22], [-6.264, 8.96, -5.22], [-4.176, 4.429, -5.22], [-6.264, 3.055, -5.22], [-8.351, 10.334, -5.22], [2.088, 3.055, -5.22], [0.0, 4.429, -5.22], [-2.088, 3.055, -5.22], [-8.351, 5.803, -3.132], [-6.264, 7.381, -3.132], [-4.176, 5.803, -3.132], [-2.088, 7.381, -3.132], [-8.351, 11.708, -3.132], [-10.439, 7.381, -3.132], [0.0, 5.803, -3.132], [-2.088, 1.476, -3.132], [-8.351, 4.429, -1.044], [-6.264, 8.96, -1.044], [-4.176, 4.429, -1.044], [-6.264, 3.055, -1.044], [-8.351, 10.334, -1.044], [2.088, 3.055, -1.044], [0.0, 4.429, -1.044], [-2.088, 3.055, -1.044], [-8.351, 5.803, 1.044], [-6.264, 7.381, 1.044], [-4.176, 5.803, 1.044], [-2.088, 7.381, 1.044], [-8.351, 11.708, 1.044], [-10.439, 7.381, 1.044], [0.0, 5.803, 1.044], [-2.088, 1.476, 1.044], [-8.351, 4.429, 3.132], [-6.264, 8.96, 3.132], [-4.176, 4.429, 3.132], [-6.264, 3.055, 3.132], [-8.351, 10.334, 3.132], [2.088, 3.055, 3.132], [0.0, 4.429, 3.132], [-2.088, 3.055, 3.132], [-8.351, 5.803, 5.22], [-6.264, 7.381, 5.22], [-4.176, 5.803, 5.22], [-2.088, 7.381, 5.22], [-8.351, 11.708, 5.22], [-10.439, 7.381, 5.22], [0.0, 5.803, 5.22], [-2.088, 1.476, 5.22], [-8.348, 4.42, 7.267], [-4.17, 4.417, 7.281], [-8.365, 10.316, 7.282], [-0.001, 4.436, 7.342], [-6.262, 8.958, 7.312], [-2.072, 8.954, 7.299], [-10.465, 8.958, 7.311], [-2.082, 3.033, 7.35], [-8.378, 5.865, 9.27], [-4.154, 5.785, 9.347], [-8.401, 11.703, 9.332], [-2.055, 7.335, 9.355], [-6.251, 7.378, 9.416], [0.044, 5.767, 9.486], [-10.494, 7.387, 9.411], [-2.086, 1.509, 9.507], [-8.343, 4.439, 11.269], [-4.146, 4.403, 11.398], [-2.081, 8.982, 11.36], [-8.429, 10.289, 11.384], [-6.285, 9.052, 11.454], [-0.003, 4.479, 11.674], [-10.498, 8.899, 11.572], [-2.049, 2.992, 11.72], [-8.069, 5.657, 13.366], [-8.52, 11.731, 13.349], [-4.167, 5.828, 13.401], [-2.157, 7.539, 13.531], [0.078, 6.024, 13.769], [-6.2, 7.488, 13.59], [-10.366, 7.072, 13.556], [-1.994, 1.686, 14.053], [-7.248, 3.825, 15.197], [-4.412, 4.275, 15.548], [-8.452, 10.033, 15.594], [-0.614, 4.96, 16.207], [1.519, 2.898, 15.767], [-7.002, 7.67, 16.385], [-3.47, 6.452, 17.217], [-4.816, 9.047, 17.844], [-0.533, 7.452, 17.842], [3.402, 6.056, 17.575], [-2.212, 2.801, 18.651], [-6.292, 4.162, 19.261], [-10.649, 7.088, 18.078], [0.818, 3.447, 19.603], [-3.528, 5.146, 19.783], [-7.531, 6.73, 19.886], [-5.126, 8.127, 20.596], [-9.153, 10.59, 20.099], [-0.884, 6.317, 20.52], [2.083, 7.11, 21.131], [-2.091, 8.663, 21.795], [-6.109, 10.687, 21.652], [-7.777, 5.881, 22.612], [0.542, 2.083, 22.128], [-3.661, 3.657, 22.895], [-0.625, 4.345, 23.453], [-4.27, 6.409, 23.838], [-9.01, 8.382, 23.367], [-6.583, 9.668, 24.286], [1.96, 5.606, 24.163], [-2.328, 7.433, 25.796]]}, "structure_relaxed_in_r2scan": {"lattice_angstrom": [[4.176, 5.905, 0.0], [-12.527, 5.905, 0.0], [3.421, 0.11, 41.467]], "species": ["Sb", "Sb", "Sb", "Sb", "Sb", "Sb", "Sb", "Sb", "Sb", "Sb", "Sb", "Sb", "Sb", "Sb", "Ga", "Ga", "Sb", "Ga", "Sb", "As", "Ga", "Ga", "As", "As", "As", "Ga", "Ga", "Ga", "Ga", "Ga", "Ga", "Sb", "Sb", "Sb", "Sb", "As", "Ga", "As", "Ga", "As", "Ga", "As", "Ga", "Ga", "Sb", "Ga", "Sb", "Ga", "Sb", "Ga", "Sb", "As", "Ga", "As", "Ga", "As", "Ga", "As", "Ga", "Ga", "Sb", "Ga", "Sb", "Ga", "Sb", "Ga", "Sb", "As", "Ga", "As", "Ga", "As", "Ga", "As", "Ga", "Ga", "Sb", "Ga", "Sb", "Ga", "Sb", "Ga", "Sb", "As", "As", "As", "As", "Ga", "Ga", "Ga", "Ga", "Ga", "Ga", "Ga", "Sb", "Sb", "Ga", "Sb", "Sb", "As", "As", "Ga", "As", "Ga", "As", "Ga", "Ga", "Ga", "Ga", "Ga", "Sb", "Ga", "Sb", "Sb", "Sb", "Sb", "Sb", "Sb", "Sb", "Sb", "Sb", "Sb", "Sb", "Sb", "Sb", "Sb", "Sb", "Sb", "Sb", "Sb", "Sb", "Sb", "Sb", "Sb", "Sb", "Sb", "Sb", "Sb", "Sb", "Sb", "Sb", "Sb", "Sb", "Sb", "Sb", "Sb"], "cartesian_positions_angstrom": [[-7.102, 10.336, -15.895], [-2.835, 7.746, -16.135], [1.246, 5.762, -15.736], [-9.078, 6.057, -15.069], [-0.442, 1.386, -15.458], [-4.046, 2.855, -15.43], [-1.492, 4.09, -14.781], [-5.171, 4.974, -13.842], [-10.336, 8.588, -13.917], [-7.862, 4.111, -13.332], [-7.851, 9.786, -13.182], [-2.05, 7.518, -11.849], [0.044, 5.575, -11.69], [-2.076, 1.645, -11.882], [-4.177, 5.994, -11.452], [-8.48, 11.748, -11.358], [-10.428, 7.265, -11.403], [-8.186, 5.841, -11.286], [-6.299, 7.678, -11.582], [-4.2, 4.438, -9.464], [-2.117, 2.998, -9.571], [-2.066, 8.871, -9.537], [-0.013, 4.407, -9.284], [-8.286, 4.425, -9.277], [-8.378, 10.386, -9.292], [-10.431, 8.986, -9.382], [-6.261, 9.053, -9.375], [-4.166, 5.782, -7.339], [0.0, 5.839, -7.254], [-8.311, 5.82, -7.258], [-8.381, 11.76, -7.248], [-2.09, 7.395, -7.352], [-2.106, 1.529, -7.359], [-10.425, 7.374, -7.309], [-6.236, 7.404, -7.326], [-8.351, 4.429, -5.22], [-6.264, 8.96, -5.22], [-4.176, 4.429, -5.22], [-6.264, 3.055, -5.22], [-8.351, 10.334, -5.22], [2.088, 3.055, -5.22], [0.0, 4.429, -5.22], [-2.088, 3.055, -5.22], [-8.351, 5.803, -3.132], [-6.264, 7.381, -3.132], [-4.176, 5.803, -3.132], [-2.088, 7.381, -3.132], [-8.351, 11.708, -3.132], [-10.439, 7.381, -3.132], [0.0, 5.803, -3.132], [-2.088, 1.476, -3.132], [-8.351, 4.429, -1.044], [-6.264, 8.96, -1.044], [-4.176, 4.429, -1.044], [-6.264, 3.055, -1.044], [-8.351, 10.334, -1.044], [2.088, 3.055, -1.044], [0.0, 4.429, -1.044], [-2.088, 3.055, -1.044], [-8.351, 5.803, 1.044], [-6.264, 7.381, 1.044], [-4.176, 5.803, 1.044], [-2.088, 7.381, 1.044], [-8.351, 11.708, 1.044], [-10.439, 7.381, 1.044], [0.0, 5.803, 1.044], [-2.088, 1.476, 1.044], [-8.351, 4.429, 3.132], [-6.264, 8.96, 3.132], [-4.176, 4.429, 3.132], [-6.264, 3.055, 3.132], [-8.351, 10.334, 3.132], [2.088, 3.055, 3.132], [0.0, 4.429, 3.132], [-2.088, 3.055, 3.132], [-8.351, 5.803, 5.22], [-6.264, 7.381, 5.22], [-4.176, 5.803, 5.22], [-2.088, 7.381, 5.22], [-8.351, 11.708, 5.22], [-10.439, 7.381, 5.22], [0.0, 5.803, 5.22], [-2.088, 1.476, 5.22], [-8.348, 4.424, 7.265], [-4.17, 4.418, 7.276], [-8.366, 10.317, 7.281], [-0.003, 4.439, 7.337], [-6.264, 8.954, 7.324], [-2.075, 8.954, 7.293], [-10.471, 8.957, 7.31], [-2.085, 3.03, 7.352], [-8.37, 5.869, 9.267], [-4.152, 5.784, 9.341], [-8.4, 11.709, 9.326], [-2.046, 7.327, 9.336], [-6.243, 7.38, 9.437], [0.046, 5.756, 9.492], [-10.491, 7.392, 9.409], [-2.091, 1.512, 9.508], [-8.331, 4.427, 11.24], [-4.146, 4.405, 11.386], [-2.079, 8.976, 11.331], [-8.435, 10.3, 11.374], [-6.289, 9.073, 11.467], [-0.008, 4.481, 11.686], [-10.497, 8.893, 11.582], [-2.053, 2.993, 11.724], [-8.056, 5.62, 13.348], [-8.487, 11.743, 13.35], [-4.155, 5.838, 13.391], [-2.142, 7.547, 13.494], [0.06, 6.019, 13.816], [-6.21, 7.471, 13.578], [-10.317, 7.046, 13.535], [-1.99, 1.683, 14.055], [-7.24, 3.78, 15.178], [-4.428, 4.271, 15.524], [-8.479, 10.016, 15.572], [-0.626, 5.024, 16.297], [1.469, 2.887, 15.706], [-7.007, 7.678, 16.349], [-3.5, 6.448, 17.234], [-4.834, 9.069, 17.853], [-0.562, 7.52, 17.848], [3.401, 6.061, 17.557], [-2.2, 2.819, 18.637], [-6.346, 4.195, 19.276], [-10.644, 7.138, 18.03], [0.82, 3.449, 19.575], [-3.554, 5.117, 19.803], [-7.515, 6.751, 19.924], [-5.094, 8.15, 20.609], [-9.159, 10.614, 20.067], [-0.884, 6.344, 20.485], [2.084, 7.116, 21.127], [-2.104, 8.634, 21.761], [-6.098, 10.678, 21.666], [-7.778, 5.907, 22.618], [0.533, 2.101, 22.123], [-3.65, 3.647, 22.99], [-0.656, 4.329, 23.458], [-4.243, 6.371, 23.911], [-9.033, 8.362, 23.399], [-6.579, 9.644, 24.278], [1.986, 5.624, 24.142], [-2.267, 7.363, 25.875]]}}], "notes_on_the_results": {"notes": ["at electron barriers under 0.19 eV the Fermi level is inside r²SCAN's own conduction band, whose electrons may hold the barrier up"]}, "run_times": ["structure search with the learned potential PET-MAD, 4 runs (144 to 147 atoms): 361 to 730 s each on 16 vCPUs (AMD EPYC, Intel Xeon).", "r²SCAN relaxation in our DFT code, 4 runs (144 to 147 atoms): 274 to 645 s each on 16 vCPUs (AMD EPYC, Intel Xeon).", "r²SCAN single point in our DFT code (147 atoms): 607 s on 60 vCPUs (Intel Xeon).", "r²SCAN single point in our DFT code, 3 runs (144 to 146 atoms): 91 to 221 s each on 60 vCPUs (AMD EPYC, Intel Xeon)."]}